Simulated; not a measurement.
{"formula": "La4RhAg", "space_group": "F-43m", "property": "electric field gradients and quadrupole couplings", "method": {"name": "r²SCAN", "program": "dft", "known_error": "In our tests on 74 crystals, 83 quadrupole couplings of various elements lay typically 10% from the measured ones, and within 25% four times in five, though small ones can be far off."}, "notes": ["The gradients are for atoms at rest. Vzz is the tensor's principal value of largest size. A coupling is the size of eQVzz/h, for the isotope's tabulated quadrupole moment Q (Stone, IAEA, INDC(NDS)-0833, 2021). A site's number counts its element's sites in the structure's order."], "caution": "Some of these results are doubtful; see the notes after them.", "structure": {"cell": {"a": 14.152}, "sites": [["La", "16e", 0.0998, 0.0998, 0.0998], ["La", "24f", 0.3114, 0, 0], ["La", "24g", 0.5596, 0.25, 0.25], ["Rh", "16e", 0.8913, 0.8913, 0.8913], ["Ag", "16e", 0.3294, 0.3294, 0.3294]], "relaxed_in": "r²SCAN", "starting_structure": "a calculated one from the Alexandria database"}, "values": {"sites": {"La1": {"Vzz_1e21_V_per_m2": -10.7, "asymmetry": 0.0, "Vzz_axis": "along ⟨111⟩", "isotope": "139La", "quadrupole_coupling_size_MHz": 53.3, "highest_NQR_line_MHz": 11.4}, "La2": {"Vzz_1e21_V_per_m2": -4.25, "asymmetry": 0.04, "Vzz_axis": "along ⟨110⟩ (towards a neighbouring Ag)", "isotope": "139La", "quadrupole_coupling_size_MHz": 21.2, "highest_NQR_line_MHz": 4.53}, "La3": {"Vzz_1e21_V_per_m2": 7.49, "asymmetry": 0.59, "Vzz_axis": "along ⟨110⟩", "isotope": "139La", "quadrupole_coupling_size_MHz": 37.3, "highest_NQR_line_MHz": 7.7}, "Rh": {"Vzz_1e21_V_per_m2": 9.82, "asymmetry": 0.0}, "Ag": {"Vzz_1e21_V_per_m2": -2.69, "asymmetry": 0.0}}}, "ground_state": {"method": "r²SCAN", "program": "dft", "energy_above_hull_meV_per_atom": 11, "magnetic_order": "none"}, "notes_on_the_results": {"notes": ["At Rh and Ag, a coarser mesh of k-points may change the gradient by up to a quarter, or by 0.04 × 10²¹ V/m² where it is small."]}, "run_times": {"this_property": ["r²SCAN single point with electric field gradients (24 atoms, 7×7×7 k-mesh): 46 s on 16 vCPUs (Intel Xeon).", "r²SCAN single point with electric field gradients (24 atoms, 5×5×5 k-mesh): 1.9 min on 4 vCPUs (Intel Xeon).", "Together these used 20 vCPU-minutes."]}}